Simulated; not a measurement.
{"formula": "Ca3Ce2ThN6", "space_group": "C2/m", "property": "refractive index and optical absorption", "method": {"name": "r²SCAN by independent particles, moved to HSE06's gap, without excitons, local fields, phonons or spin–orbit coupling", "program": "dft", "known_error": "In our tests on 54 crystals with direct gaps over 1.2 eV, it missed the refractive index measured below the gap by 3% on average, while Abbe numbers were about a quarter too high, and absorption near the edge was often only half the measured."}, "notes": ["r²SCAN misplaces the f levels of Ce, so the transitions from or to them are unreliable.", "The onsets share the error of HSE06's gap. In our three tests on gaps that end in an empty f level, HSE06 without spin–orbit coupling lay 0 to 1.1 eV above the measured optical gap.", "Coordinates of k are in the reciprocal axes of the conventional cell.", "The remaining notes are on the crystal's structure and ground state.", "The gap in r²SCAN is typically 20 to 30% too narrow, by our tests.", "With spin–orbit coupling a gap in r²SCAN is usually too narrow, so it needn't be nearer the real one than the gap without."], "caution": "Some of these results are doubtful; see the notes after them.", "values": {"refractive_index_at_long_wavelengths": 2.65, "electronic_permittivity": 7.02, "refractive_index_at_589_nm": 2.98, "refractive_index_at_589_nm_by_polarisation": {"at 35° from c": 2.74, "along b": 3.08, "at 47° from a": 3.11}, "birefringence_at_long_wavelengths": 0.233, "birefringence_at_589_nm": 0.362, "abbe_number": null, "onset_of_direct_absorption_at_1_per_μm_eV": 2.47, "onset_above_band_gap_eV": 0.12, "onset_of_direct_absorption_at_10_per_μm_eV": 2.68, "direct_absorption_at_589_nm_per_μm": 0, "efficiency_of_an_ideal_solar_cell_0.5_μm_thick_by_direct_absorption_percent": 12.7}, "structure": {"cell": {"a": 15.471, "b": 3.6, "c": 7.082, "beta": 101.87}, "sites": [["Ca", "2a", 0, 0, 0], ["Ca", "4i", 0.3307, 0, 0.667], ["Ce", "4i", 0.3326, 0, 0.1636], ["Th", "2c", 0, 0, 0.5], ["N", "4i", 0.1627, 0, 0.6023], ["N", "4i", 0.1742, 0, 0.068], ["N", "4i", 0.4929, 0, 0.2598]], "relaxed_in": "r²SCAN", "starting_structure": "a calculated one from the Alexandria database"}, "ground_state": {"method": "r²SCAN", "program": "dft", "energy_above_hull_meV_per_atom": 8, "magnetic_order": "none"}, "notes_on_the_results": {"notes": ["Every transition is moved up by 0.78 eV, which makes the least direct gap 2.36 eV, as in HSE06. That is also its band gap, to within 0.02 eV.", "The transition across r²SCAN's least direct gap, at the zone-boundary point k = (1, 0, 0), is forbidden or nearly so: its Kane energy 2|p|²/m is under 0.01 eV. The first transition at that point whose mean Kane energy is 1 eV or more lies 2.50 eV higher.", "The polarisations' onsets lie close together: their spread, from where one reaches 1 per μm to where all do, is 0.06 eV.", "Up to 9 eV, the mean ε₂, smoothed by 0.1 eV, has peaks of 7.9 at 3.1 eV and 6.6 at 4.2 eV.", "The mean index rises by 0.5498 from 656 to 486 nm, for an Abbe number of 3.6, which doesn't count, since the crystal absorbs at or near those wavelengths.", "Sunlight (AM1.5G) offers 8.2 mA/cm² above the band gap of 2.35 eV, of which a film 500 nm thick on a mirror, with no reflection at its front, absorbs 6.8. With only the radiative loss of a perfect absorber with that gap, a film's efficiency would be 12.7%.", "Spin–orbit coupling, which is left out, narrows the least direct gap by 0.21 eV, and may move the onsets by as much."]}, "run_times": {"this_property": ["HSE06 single point with band energies (12 atoms, 64 k-points, bands at 5 k-points): 3.0 min on 16 vCPUs (Intel Xeon).", "r²SCAN single point with independent-particle optics (12 atoms, 96 k-points, 139 bands, k·p interpolation between the k-points): 4.5 min on 4 vCPUs (Intel Xeon).", "r²SCAN single point with independent-particle optics (12 atoms, 96 k-points, 1 k-point for the optics, 70 empty bands): 83 s on 4 vCPUs (Intel Xeon).", "Together these used 72 vCPU-minutes."]}}